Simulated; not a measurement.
{"formula": "GaSb", "space_group": "F-43m", "property": "the optical frequencies, with the atoms that move in each", "method": {"name": "lattice dynamics at Γ, starting from the crystal as relaxed in LAK", "program": "VASP 6.6.1", "run_in": "LAK", "as_run": ["VASP calculated the vibrations at Γ from displacements in LAK, for the relaxed crystal."], "in_general": "The harmonic frequencies at the zone centre of the primitive cell are calculated in the ground state's own method and magnetic order, for a metal or an insulator. They leave out the longitudinal shift, anharmonicity and the rest of the zone, so they can't show that a crystal is stable. Against 15 or more crystals' measurements, r²SCAN's and HSE06's highest frequency was typically 2 or 3% off, more if soft. Our DFT code gives the force constants, or VASP the forces on displaced atoms, from which our own scripts take them. The scripts impose the crystal's symmetry and the acoustic sum rule, and find the modes."}, "notes": ["VASP calculated the vibrations at Γ from displacements in LAK, for the relaxed crystal."], "structure": {"cell": {"a": 6.268}, "sites": [["Ga", "4a", 0, 0, 0], ["Sb", "4c", 0.25, 0.25, 0.25]], "relaxed_in": "LAK", "starting_structure": "a calculated one from the Materials Project"}, "values": {"lowest_optical_vibration_at_Γ_in_cm⁻¹": 215, "highest_vibration_at_Γ_without_the_longitudinal_shift_in_cm⁻¹": 215}, "notes_on_the_results": {"notes": ["Optical vibrations at Γ in cm⁻¹: 215 (×3). Its kinetic energy is 64% Ga and 36% Sb. In a polar crystal these are the transverse frequencies.", "Each element's frequency in cm⁻¹, if one of its atoms moved in every primitive cell, all in step, with the other atoms held, as a root mean square over sites and directions: Ga 172 and Sb 130. The root mean square of all the frequencies at Γ, with the three acoustic ones as zero, is 152 cm⁻¹."]}, "run_times": {"this_calculation": ["VASP, LAK forces in one displaced cell for Γ phonons, 4 runs (2 atoms, 9×9×9 k-mesh): 38 s to 1.7 min each on 16 vCPUs, summing to 4.5 min."]}}